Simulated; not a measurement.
{"formula": "LaN", "space_group": "Fm-3m", "property": "pair of antisites", "of": {"defect": "La and N on each other's sites", "charge": 0}, "method": {"name": "r²SCAN supercell, relaxed in a fixed cell", "program": "dft", "known_error": "It wasn't checked against measurement; in our tests larger cells changed it by up to 0.52 eV, and may change it by more where the two atoms aren't neighbours or leave their sites."}, "notes": ["Only the neutral defect was calculated, though in a crystal with a gap a charged one may cost less.", "The remaining notes are on the crystal's structure and ground state.", "A real form can lie above another if it is made at high pressure or temperature. DFT can also misrank two forms, as r²SCAN puts rutile above anatase, and hcp Co above bcc."], "caution": "The crystal's structure or ground state is in some doubt; see the notes after the results.", "structure": {"cell": {"a": 5.305}, "sites": [["La", "4a", 0, 0, 0], ["N", "4b", 0.5, 0.5, 0.5]], "relaxed_in": "r²SCAN", "starting_structure": "a measured one from the Crystallography Open Database"}, "values": {"energy_to_exchange_two_nearby_atoms_eV": null}, "ground_state": {"method": "r²SCAN", "program": "dft", "energy_above_hull_meV_per_atom": 12, "magnetic_order": "none"}, "notes_on_the_results": {"notes": ["Its energy isn't settled. The crystal itself has a lower form, into which the defect lets it relax. With both atoms back on their own sites, the supercell of 64 atoms relaxes to 10 meV per atom under the crystal, or 0.65 eV in all. There N has moved furthest, by 0.13 Å, and to within 0.1 Å the space group is R3m. The electrons or holes that it frees crowd the bands of so small a supercell, which can make its energy far too high. In a supercell of 64 atoms that repeats every 10.6 Å, the calculation gave 13.09 eV for the exchange of La–N (4.59 Å). That is after 1.46 eV was taken off, by an estimate, for electrons or holes that crowd the bands. The swap is set against the supercell relaxed without it, which lies 0.65 eV under the undistorted crystal. A lone swap's energy in this crystal may be very different, so nothing here counts as a value. A learned potential (PET-OMat) finds the crystal itself ready to distort, as DFT does, so DFT started from the undistorted crystal. Other minima weren't looked for, and one may be lower. La–N (2.65 Å) doesn't count, since on relaxing one of the two atoms goes back to its own site.", "The remaining notes are on the crystal's structure and ground state.", "The crystal lies 12 meV per atom above another structure of this formula, one from our own calculations in space group I4mm.", "In r²SCAN, a gap as narrow as this crystal's is often half the real one, or less."]}, "run_times": {"this_property": ["The learned potential PET-OMat, relaxations of a supercell with an antisite pair, 2 runs (64 atoms, 1 defect position): 24 to 26 s each on 16 vCPUs.", "r²SCAN relaxation in a fixed cell, 4 runs (64 atoms, 3×3×3 k-mesh): from 38 s (7 steps) to 3.7 min (28 steps) on 16 vCPUs, summing to 7.8 min.", "r²SCAN single point, 6 runs (64 atoms): from 22 s (32 k-points) to 3.8 min (3×3×3 k-mesh, spin-polarised) on 16 vCPUs, summing to 9.8 min.", "r²SCAN single point (2 atoms, 864 k-points): 6 s on 4 vCPUs (Intel Xeon).", "Together these used 4.9 vCPU-hours.", "Its runs, timed or not, include those on the perfect crystal."]}}